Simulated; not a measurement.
{"material": "amorphous Zr₀.₆La₀.₄O₁.₈ on Ga₂AsSb", "family": "amorphous insulators on silicon, germanium and other cubic channels", "design": {"channel": "Ga2AsSb", "host": "Zr", "guest": "La", "share": 0.4, "nitrogen": 0}, "what": "one periodic stack of amorphous Zr₀.₆La₀.₄O₁.₈ and Ga₂AsSb(001), with two interfaces", "formula": "Ga48La20Zr30As20O102Sb20", "method": "A stack is periodic, with two abrupt interfaces on Ga₂AsSb(001), and has no native oxide, interlayer, hydrogen or fixed charge. Both of the channel's faces end in Ga. The insulator has just enough extra anions to take the electrons of the faces' cut bonds. The channel is an unstrained, ordered cell of eight atoms, and not a random alloy. The insulator was melted and quenched between the faces by the learned potential PET-MAD, with every mass set to 25 u, under restraints that keep the channel whole, its back bonds free of anions, the anions apart and the film unpolarised. Then r²SCAN relaxed it for up to about eight steps at one k-point, with the channel's inner planes held, and lined up the two sides by the potentials at their atoms. The insulator's edges are medians over 6 cells of the glass alone, which PET-MAD quenched and r²SCAN relaxed. They are from PBE0 with 1/ε∞ of exact exchange, in one snapshot of PET-MAD's zero-point and 300 K vibrations. The channel's edges are HSE06's at r²SCAN's lattice, with the valence edge raised as spin–orbit coupling raises r²SCAN's. The code is our DFT code, but for the channel's lattice and spin–orbit shift and the glass's ε∞, which are VASP's.", "check_against_measurements": {"summary": "This method failed its check, against internal photoemission from one group on 12 channels and photoemission from seven groups on silicon. Between channels, a change in the insulator's conduction edge over the channel's valence edge was 0.68 eV off (root mean square), where 0.5 was allowed and predicting no change gives 0.70. A change of insulator was 0.69 eV off for electrons, against 0.64, and 0.87 for holes, against 0.92. Without silica, both were about twice as far off as predicting no change. Against internal photoemission, the conduction edges of insulators other than silica lay 0.5 eV too low on silicon, on average, and 0.5 eV too high on germanium. Barriers for holes were 0.7 eV too high on average, and Al₂O₃'s and HfO₂'s on silicon 0.9 to 2.3 eV too high. Nine of the alloy channels weren't compared, SiGe among them. The channel's gap, which the barrier for electrons subtracts, is unchecked, as are the density, the permittivity and the bonds.", "properties": {}}, "caveats": ["The potential feels no long-range field, and it sets where the ions near the interface end up, and so the interface's dipole. Melting eight pairs again in r²SCAN moved their mean barriers by up to 0.7 eV, and the standard errors leave that out.", "A stack has a gap if r²SCAN gives it over 0.3 eV at its one k-point. The others are averaged in, and the mean is unsound if they are the majority.", "By our own rule, a cell is partly crystallised if its cations' strongest Bragg peak is over half a perfect crystal's. Glassy ones have 0.15 to 0.4 of it, and some lie between.", "The hybrid's gaps of these glasses can miss those of real films by about 2 eV either way. Silica's is 9.9 eV against a measured 8.9 (Afanas'ev and Stesmans, 2000)."], "this_stack": {"electron_barrier_ev": 1.954, "hole_barrier_ev": 3.172, "r2scan_gap_at_one_k_point_ev": 1.119}, "mean_of_all_stacks": {"electron_barrier_ev": 2.282, "hole_barrier_ev": 2.845, "percent_with_a_gap": 90.0}, "partly_crystallised": false, "strongest_bragg_peak_of_the_cations": 0.264, "mean_atom_of_the_channel_faces": {"bonds_to_insulator_anions": 1.938, "bonds_to_insulator_cations": 0.0, "bonds_along_the_face": 0.0, "share_with_under_four_bonds": 0.062}, "largest_force_left_ev_angstrom": 0.095, "quench_ps": 14.1, "structure_from_learned_potential": {"lattice_angstrom": [[11.814, 0.0, 0.0], [0.0, 11.814, 0.0], [0.0, 0.0, 32.805]], "sites_fractional": [["Ga", 0.0002, 0.9731, 0.4513], ["Ga", 0.2601, 0.2919, 0.4466], ["Ga", 0.9854, 0.4611, 0.4498], ["Ga", 0.2602, 0.7873, 0.4472], ["Ga", 0.4771, 0.9808, 0.4531], ["Ga", 0.7537, 0.2894, 0.4475], ["Ga", 0.4838, 0.4696, 0.4534], ["Ga", 0.774, 0.7991, 0.4626], ["As", 0.1215, 0.3784, 0.4008], ["Sb", 0.3743, 0.1321, 0.4064], ["As", 0.1238, 0.8773, 0.4005], ["Sb", 0.3801, 0.6301, 0.4085], ["As", 0.6187, 0.383, 0.4029], ["Sb", 0.878, 0.1289, 0.4117], ["As", 0.6289, 0.8812, 0.4121], ["Sb", 0.8749, 0.634, 0.4144], ["Ga", 0.007, 0.2446, 0.3602], ["Ga", 0.2419, 0.0058, 0.3597], ["Ga", 0.0058, 0.7452, 0.3612], ["Ga", 0.2445, 0.5096, 0.3605], ["Ga", 0.51, 0.2501, 0.3596], ["Ga", 0.7438, 0.0062, 0.3634], ["Ga", 0.5141, 0.7516, 0.3625], ["Ga", 0.7451, 0.5113, 0.3626], ["As", 0.125, 0.125, 0.3151], ["Sb", 0.375, 0.375, 0.3151], ["As", 0.125, 0.625, 0.3151], ["Sb", 0.375, 0.875, 0.3151], ["As", 0.625, 0.125, 0.3151], ["Sb", 0.875, 0.375, 0.3151], ["As", 0.625, 0.625, 0.3151], ["Sb", 0.875, 0.875, 0.3151], ["Ga", 0.0087, 0.0, 0.2701], ["Ga", 0.2413, 0.25, 0.2701], ["Ga", 0.0087, 0.5, 0.2701], ["Ga", 0.2413, 0.75, 0.2701], ["Ga", 0.5087, 0.0, 0.2701], ["Ga", 0.7413, 0.25, 0.2701], ["Ga", 0.5087, 0.5, 0.2701], ["Ga", 0.7413, 0.75, 0.2701], ["As", 0.125, 0.375, 0.2251], ["Sb", 0.375, 0.125, 0.2251], ["As", 0.125, 0.875, 0.2251], ["Sb", 0.375, 0.625, 0.2251], ["As", 0.625, 0.375, 0.2251], ["Sb", 0.875, 0.125, 0.2251], ["As", 0.625, 0.875, 0.2251], ["Sb", 0.875, 0.625, 0.2251], ["Ga", 0.0087, 0.25, 0.1801], ["Ga", 0.2413, 0.0, 0.1801], ["Ga", 0.0087, 0.75, 0.1801], ["Ga", 0.2413, 0.5, 0.1801], ["Ga", 0.5087, 0.25, 0.1801], ["Ga", 0.7413, 0.0, 0.1801], ["Ga", 0.5087, 0.75, 0.1801], ["Ga", 0.7413, 0.5, 0.1801], ["As", 0.125, 0.125, 0.135], ["Sb", 0.375, 0.375, 0.135], ["As", 0.125, 0.625, 0.135], ["Sb", 0.375, 0.875, 0.135], ["As", 0.625, 0.125, 0.135], ["Sb", 0.875, 0.375, 0.135], ["As", 0.625, 0.625, 0.135], ["Sb", 0.875, 0.875, 0.135], ["Ga", 0.0119, 0.994, 0.0889], ["Ga", 0.2441, 0.2463, 0.0911], ["Ga", 0.0084, 0.5009, 0.0879], ["Ga", 0.2447, 0.7445, 0.0933], ["Ga", 0.5114, 0.9999, 0.0905], ["Ga", 0.7497, 0.2401, 0.0885], ["Ga", 0.5159, 0.497, 0.0913], ["Ga", 0.7505, 0.7478, 0.0871], ["As", 0.1252, 0.3565, 0.0422], ["Sb", 0.3946, 0.1424, 0.0463], ["As", 0.1452, 0.8701, 0.0488], ["Sb", 0.3764, 0.6221, 0.0481], ["As", 0.6438, 0.3819, 0.0467], ["Sb", 0.8734, 0.1058, 0.0394], ["As", 0.6236, 0.8774, 0.0455], ["Sb", 0.9065, 0.6423, 0.0389], ["Ga", 0.0478, 0.1914, 0.0], ["Ga", 0.2646, 0.0018, 0.0092], ["Ga", 0.0781, 0.7537, 0.9886], ["Ga", 0.2866, 0.4514, 0.0117], ["Ga", 0.5047, 0.2981, 0.0015], ["Ga", 0.7325, 0.9809, 0.9908], ["Ga", 0.5307, 0.7283, 0.0058], ["Ga", 0.7501, 0.5221, 0.0039], ["O", 0.6997, 0.2872, 0.5748], ["La", 0.1876, 0.5971, 0.888], ["O", 0.7278, 0.0517, 0.5459], ["Zr", 0.0779, 0.0188, 0.9249], ["O", 0.048, 0.1376, 0.7468], ["O", 0.2105, 0.913, 0.5649], ["O", 0.7794, 0.484, 0.9489], ["O", 0.1822, 0.5124, 0.6442], ["O", 0.4907, 0.0601, 0.5032], ["Zr", 0.4732, 0.0798, 0.6322], ["O", 0.7856, 0.7482, 0.8867], ["La", 0.6433, 0.6715, 0.6555], ["O", 0.6952, 0.5312, 0.7806], ["O", 0.3995, 0.7241, 0.5416], ["O", 0.4986, 0.5463, 0.6858], ["O", 0.7732, 0.8417, 0.9698], ["O", 0.1037, 0.1346, 0.877], ["Zr", 0.8915, 0.8158, 0.9308], ["O", 0.6833, 0.0563, 0.9447], ["La", 0.2669, 0.0479, 0.5142], ["Zr", 0.1738, 0.7878, 0.7003], ["Zr", 0.3238, 0.8107, 0.9352], ["O", 0.7574, 0.0008, 0.6217], ["O", 0.3483, 0.9016, 0.4706], ["O", 0.2486, 0.284, 0.9286], ["O", 0.0995, 0.9814, 0.4943], ["O", 0.571, 0.633, 0.8457], ["O", 0.4219, 0.2502, 0.7447], ["O", 0.4161, 0.4368, 0.6097], ["O", 0.6318, 0.6161, 0.9907], ["O", 0.5526, 0.8908, 0.8891], ["Zr", 0.7766, 0.1702, 0.7994], ["O", 0.8477, 0.3995, 0.4692], ["O", 0.8387, 0.0105, 0.8053], ["O", 0.9272, 0.729, 0.7666], ["O", 0.6794, 0.7816, 0.5977], ["O", 0.2547, 0.2135, 0.797], ["O", 0.6388, 0.129, 0.7631], ["Zr", 0.3239, 0.7946, 0.5895], ["O", 0.2083, 0.9255, 0.9124], ["La", 0.0521, 0.8006, 0.5297], ["O", 0.0526, 0.4473, 0.5008], ["O", 0.5179, 0.5302, 0.5035], ["O", 0.4924, 0.3492, 0.8209], ["O", 0.9584, 0.3972, 0.7055], ["O", 0.3704, 0.9465, 0.9718], ["O", 0.1549, 0.7778, 0.7679], ["O", 0.22, 0.8293, 0.6437], ["O", 0.5641, 0.7546, 0.7171], ["O", 0.9221, 0.4983, 0.7811], ["La", 0.7834, 0.6766, 0.8164], ["Zr", 0.6123, 0.4605, 0.8303], ["O", 0.3976, 0.4004, 0.9777], ["La", 0.6224, 0.6242, 0.9176], ["O", 0.308, 0.6682, 0.7019], ["O", 0.5544, 0.2864, 0.6626], ["O", 0.8073, 0.2334, 0.6633], ["O", 0.9935, 0.5681, 0.8545], ["Zr", 0.0778, 0.616, 0.7799], ["La", 0.2971, 0.4159, 0.8081], ["Zr", 0.914, 0.6885, 0.6971], ["La", 0.5803, 0.6629, 0.5477], ["O", 0.6352, 0.8474, 0.8101], ["O", 0.9925, 0.4117, 0.5895], ["O", 0.2042, 0.5961, 0.8188], ["O", 0.4416, 0.5027, 0.763], ["O", 0.5743, 0.0617, 0.682], ["La", 0.8541, 0.1707, 0.5938], ["Zr", 0.8605, 0.9514, 0.6645], ["O", 0.9278, 0.9559, 0.8974], ["O", 0.4286, 0.1913, 0.8821], ["O", 0.9336, 0.2557, 0.5379], ["Zr", 0.7709, 0.8922, 0.5668], ["Zr", 0.4827, 0.8019, 0.8428], ["La", 0.6087, 0.9341, 0.7413], ["Zr", 0.9153, 0.5293, 0.9108], ["O", 0.5417, 0.2508, 0.9497], ["O", 0.6467, 0.516, 0.6014], ["O", 0.423, 0.9424, 0.6058], ["O", 0.7869, 0.5712, 0.7008], ["O", 0.1956, 0.6675, 0.5776], ["La", 0.2631, 0.1461, 0.7243], ["O", 0.4356, 0.6883, 0.623], ["O", 0.0767, 0.6263, 0.7145], ["Zr", 0.9231, 0.3969, 0.8322], ["La", 0.854, 0.4435, 0.5393], ["O", 0.9321, 0.8997, 0.584], ["O", 0.3534, 0.7355, 0.8814], ["O", 0.326, 0.4589, 0.8789], ["Zr", 0.4032, 0.3369, 0.9117], ["Zr", 0.6818, 0.1966, 0.7023], ["O", 0.0054, 0.8506, 0.6929], ["O", 0.6619, 0.2534, 0.4907], ["Zr", 0.2866, 0.9076, 0.7847], ["O", 0.1259, 0.2731, 0.6817], ["O", 0.7867, 0.8029, 0.6837], ["Zr", 0.4754, 0.3851, 0.7167], ["O", 0.1512, 0.0796, 0.9823], ["La", 0.7169, 0.2903, 0.9079], ["O", 0.1548, 0.4619, 0.7582], ["La", 0.9921, 0.9352, 0.7637], ["Zr", 0.3564, 0.559, 0.6496], ["Zr", 0.1026, 0.1668, 0.8169], ["O", 0.779, 0.5205, 0.864], ["O", 0.496, 0.1953, 0.5848], ["O", 0.4024, 0.0116, 0.7571], ["O", 0.7499, 0.3365, 0.8249], ["O", 0.32, 0.1262, 0.6516], ["Zr", 0.1245, 0.4456, 0.6995], ["O", 0.9663, 0.6408, 0.6427], ["Zr", 0.0963, 0.3061, 0.535], ["La", 0.1516, 0.0112, 0.6225], ["O", 0.9391, 0.2288, 0.8146], ["La", 0.2874, 0.5599, 0.5178], ["O", 0.1607, 0.174, 0.5777], ["O", 0.1014, 0.3455, 0.8443], ["O", 0.9555, 0.6233, 0.553], ["O", 0.9091, 0.3544, 0.8932], ["La", 0.2575, 0.3098, 0.6191], ["O", 0.807, 0.0354, 0.7125], ["O", 0.1862, 0.7111, 0.4886], ["O", 0.9051, 0.8719, 0.4796], ["O", 0.6472, 0.3589, 0.7268], ["O", 0.3853, 0.9455, 0.8334], ["O", 0.8258, 0.2539, 0.7431], ["O", 0.1434, 0.9975, 0.8046], ["O", 0.0741, 0.4655, 0.9264], ["O", 0.6762, 0.1385, 0.8523], ["La", 0.466, 0.1517, 0.8109], ["O", 0.4774, 0.7388, 0.9535], ["O", 0.2116, 0.9428, 0.7222], ["O", 0.0046, 0.1961, 0.9459], ["O", 0.0222, 0.8856, 0.9645], ["La", 0.4921, 0.0539, 0.9279], ["O", 0.9817, 0.0848, 0.6542], ["O", 0.7173, 0.7871, 0.516], ["Zr", 0.4418, 0.6584, 0.7389], ["Zr", 0.576, 0.3638, 0.6081], ["O", 0.3498, 0.4, 0.471], ["O", 0.3995, 0.7666, 0.7843], ["Zr", 0.0563, 0.5681, 0.598], ["O", 0.5782, 0.4252, 0.8947], ["O", 0.2085, 0.7083, 0.9601], ["Zr", 0.6045, 0.1572, 0.5323], ["Zr", 0.7983, 0.4407, 0.7394], ["O", 0.2109, 0.4148, 0.5617], ["O", 0.9792, 0.6702, 0.9408], ["Zr", 0.0939, 0.3004, 0.9069], ["La", 0.7342, 0.9545, 0.8661], ["O", 0.1913, 0.2267, 0.4922], ["Zr", 0.9609, 0.2175, 0.7004], ["O", 0.3167, 0.4042, 0.6894]]}, "structure_after_r2scan": {"lattice_angstrom": [[11.814, 0.0, 0.0], [0.0, 11.814, 0.0], [0.0, 0.0, 32.805]], "sites_fractional": [["Ga", 0.9895, 0.9632, 0.4489], ["Ga", 0.2591, 0.2914, 0.4482], ["Ga", 0.977, 0.4591, 0.4468], ["Ga", 0.246, 0.7805, 0.4463], ["Ga", 0.4616, 0.9756, 0.4514], ["Ga", 0.7479, 0.2811, 0.4437], ["Ga", 0.4937, 0.461, 0.4554], ["Ga", 0.7574, 0.7941, 0.4604], ["As", 0.1211, 0.3773, 0.4003], ["Sb", 0.369, 0.133, 0.4058], ["As", 0.1182, 0.8747, 0.3982], ["Sb", 0.381, 0.6265, 0.4115], ["As", 0.6146, 0.3784, 0.4], ["Sb", 0.8761, 0.1249, 0.4104], ["As", 0.6189, 0.8808, 0.4105], ["Sb", 0.8672, 0.6321, 0.413], ["Ga", 0.0069, 0.2429, 0.36], ["Ga", 0.2395, 0.0047, 0.3594], ["Ga", 0.0015, 0.7411, 0.3603], ["Ga", 0.2457, 0.5087, 0.3614], ["Ga", 0.5065, 0.2459, 0.3585], ["Ga", 0.7404, 0.0038, 0.3629], ["Ga", 0.5098, 0.7479, 0.3627], ["Ga", 0.7423, 0.5083, 0.3618], ["As", 0.125, 0.125, 0.3151], ["Sb", 0.375, 0.375, 0.3151], ["As", 0.125, 0.625, 0.3151], ["Sb", 0.375, 0.875, 0.3151], ["As", 0.625, 0.125, 0.3151], ["Sb", 0.875, 0.375, 0.3151], ["As", 0.625, 0.625, 0.3151], ["Sb", 0.875, 0.875, 0.3151], ["Ga", 0.0087, 0.0, 0.2701], ["Ga", 0.2413, 0.25, 0.2701], ["Ga", 0.0087, 0.5, 0.2701], ["Ga", 0.2413, 0.75, 0.2701], ["Ga", 0.5087, 0.0, 0.2701], ["Ga", 0.7413, 0.25, 0.2701], ["Ga", 0.5087, 0.5, 0.2701], ["Ga", 0.7413, 0.75, 0.2701], ["As", 0.125, 0.375, 0.2251], ["Sb", 0.375, 0.125, 0.2251], ["As", 0.125, 0.875, 0.2251], ["Sb", 0.375, 0.625, 0.2251], ["As", 0.625, 0.375, 0.2251], ["Sb", 0.875, 0.125, 0.2251], ["As", 0.625, 0.875, 0.2251], ["Sb", 0.875, 0.625, 0.2251], ["Ga", 0.0087, 0.25, 0.1801], ["Ga", 0.2413, 0.0, 0.1801], ["Ga", 0.0087, 0.75, 0.1801], ["Ga", 0.2413, 0.5, 0.1801], ["Ga", 0.5087, 0.25, 0.1801], ["Ga", 0.7413, 0.0, 0.1801], ["Ga", 0.5087, 0.75, 0.1801], ["Ga", 0.7413, 0.5, 0.1801], ["As", 0.125, 0.125, 0.135], ["Sb", 0.375, 0.375, 0.135], ["As", 0.125, 0.625, 0.135], ["Sb", 0.375, 0.875, 0.135], ["As", 0.625, 0.125, 0.135], ["Sb", 0.875, 0.375, 0.135], ["As", 0.625, 0.625, 0.135], ["Sb", 0.875, 0.875, 0.135], ["Ga", 0.0073, 0.9973, 0.0889], ["Ga", 0.2411, 0.2484, 0.0907], ["Ga", 0.0072, 0.5011, 0.0871], ["Ga", 0.2453, 0.7434, 0.0933], ["Ga", 0.5106, 0.0008, 0.0902], ["Ga", 0.7468, 0.2417, 0.0881], ["Ga", 0.5119, 0.4999, 0.091], ["Ga", 0.7497, 0.7497, 0.0857], ["As", 0.1191, 0.3531, 0.0405], ["Sb", 0.3878, 0.14, 0.0458], ["As", 0.1419, 0.8726, 0.0503], ["Sb", 0.3742, 0.6233, 0.046], ["As", 0.6344, 0.3805, 0.0457], ["Sb", 0.8671, 0.1058, 0.0376], ["As", 0.6203, 0.8782, 0.0433], ["Sb", 0.9015, 0.6371, 0.0357], ["Ga", 0.0417, 0.1861, 0.9973], ["Ga", 0.2571, 0.9995, 0.0084], ["Ga", 0.0718, 0.7592, 0.9929], ["Ga", 0.2758, 0.4551, 0.01], ["Ga", 0.4888, 0.2983, 0.0011], ["Ga", 0.7286, 0.9825, 0.9871], ["Ga", 0.5279, 0.7289, 0.0023], ["Ga", 0.7399, 0.5159, 0.0015], ["O", 0.6778, 0.2783, 0.5705], ["La", 0.1609, 0.5903, 0.887], ["O", 0.7091, 0.0415, 0.5426], ["Zr", 0.0639, 0.0083, 0.923], ["O", 0.0328, 0.129, 0.7434], ["O", 0.1833, 0.8964, 0.562], ["O", 0.762, 0.4676, 0.9469], ["O", 0.1561, 0.4951, 0.6419], ["O", 0.4749, 0.0547, 0.5008], ["Zr", 0.4522, 0.0638, 0.6282], ["O", 0.7611, 0.7446, 0.8833], ["La", 0.6231, 0.6533, 0.652], ["O", 0.6629, 0.5315, 0.7767], ["O", 0.3676, 0.694, 0.5362], ["O", 0.4754, 0.5308, 0.6827], ["O", 0.7567, 0.8438, 0.9645], ["O", 0.0824, 0.1194, 0.8733], ["Zr", 0.8772, 0.8031, 0.9272], ["O", 0.6763, 0.0633, 0.9415], ["La", 0.2488, 0.0388, 0.5142], ["Zr", 0.1526, 0.7705, 0.6968], ["Zr", 0.3097, 0.8008, 0.9347], ["O", 0.7342, 0.9873, 0.619], ["O", 0.3345, 0.8947, 0.469], ["O", 0.2313, 0.2691, 0.9253], ["O", 0.0845, 0.9718, 0.4924], ["O", 0.5489, 0.6233, 0.8437], ["O", 0.4034, 0.2327, 0.7414], ["O", 0.3894, 0.419, 0.6065], ["O", 0.6278, 0.6157, 0.9872], ["O", 0.5275, 0.8975, 0.8852], ["Zr", 0.7588, 0.1576, 0.7948], ["O", 0.8399, 0.3949, 0.4643], ["O", 0.8208, 0.9991, 0.8029], ["O", 0.9075, 0.7201, 0.7654], ["O", 0.6445, 0.7669, 0.5933], ["O", 0.2365, 0.2027, 0.7949], ["O", 0.6195, 0.1097, 0.7592], ["Zr", 0.2928, 0.7714, 0.5846], ["O", 0.1978, 0.9188, 0.9117], ["La", 0.0246, 0.7879, 0.529], ["O", 0.0569, 0.4362, 0.4944], ["O", 0.5776, 0.5015, 0.5], ["O", 0.4724, 0.3392, 0.8177], ["O", 0.9337, 0.3761, 0.7039], ["O", 0.3585, 0.9362, 0.9714], ["O", 0.1376, 0.7642, 0.7635], ["O", 0.1989, 0.806, 0.6395], ["O", 0.5409, 0.7431, 0.7107], ["O", 0.9007, 0.4904, 0.7772], ["La", 0.7567, 0.6712, 0.8125], ["Zr", 0.5953, 0.45, 0.8276], ["O", 0.382, 0.3978, 0.975], ["La", 0.6045, 0.6101, 0.9141], ["O", 0.2882, 0.6528, 0.6993], ["O", 0.5311, 0.2723, 0.6595], ["O", 0.7816, 0.2119, 0.6588], ["O", 0.9725, 0.5469, 0.8506], ["Zr", 0.0534, 0.6044, 0.7773], ["La", 0.2714, 0.4079, 0.8071], ["Zr", 0.8924, 0.6656, 0.6916], ["La", 0.5557, 0.6498, 0.5432], ["O", 0.6131, 0.8409, 0.8085], ["O", 0.9496, 0.3819, 0.5838], ["O", 0.1793, 0.5892, 0.8173], ["O", 0.4124, 0.4887, 0.7597], ["O", 0.5538, 0.0451, 0.6784], ["La", 0.8397, 0.1609, 0.59], ["Zr", 0.8498, 0.9308, 0.6573], ["O", 0.915, 0.942, 0.8946], ["O", 0.4169, 0.1822, 0.8814], ["O", 0.9088, 0.2365, 0.5286], ["Zr", 0.7411, 0.8808, 0.5659], ["Zr", 0.4607, 0.7964, 0.8407], ["La", 0.5554, 0.9204, 0.7406], ["Zr", 0.8947, 0.5103, 0.9073], ["O", 0.5227, 0.2445, 0.95], ["O", 0.6198, 0.502, 0.5975], ["O", 0.3892, 0.9314, 0.6012], ["O", 0.7644, 0.5535, 0.6997], ["O", 0.1585, 0.6549, 0.5718], ["La", 0.2396, 0.1362, 0.7214], ["O", 0.4037, 0.6685, 0.618], ["O", 0.0543, 0.6109, 0.7116], ["Zr", 0.9033, 0.386, 0.8278], ["La", 0.8029, 0.4237, 0.5338], ["O", 0.9018, 0.875, 0.5834], ["O", 0.3356, 0.7273, 0.8804], ["O", 0.3021, 0.45, 0.8783], ["Zr", 0.3855, 0.3298, 0.9104], ["Zr", 0.6551, 0.185, 0.6986], ["O", 0.9875, 0.8287, 0.6868], ["O", 0.6558, 0.2433, 0.4865], ["Zr", 0.2593, 0.894, 0.7803], ["O", 0.1008, 0.2576, 0.6768], ["O", 0.7725, 0.7819, 0.6742], ["Zr", 0.4508, 0.3717, 0.7151], ["O", 0.1409, 0.0704, 0.9805], ["La", 0.6973, 0.2712, 0.911], ["O", 0.1303, 0.4494, 0.7562], ["La", 0.964, 0.9233, 0.7579], ["Zr", 0.3302, 0.5423, 0.6478], ["Zr", 0.0816, 0.1542, 0.813], ["O", 0.7554, 0.5053, 0.8604], ["O", 0.4781, 0.1803, 0.5818], ["O", 0.3755, 0.0018, 0.7535], ["O", 0.7354, 0.3395, 0.8068], ["O", 0.3004, 0.1138, 0.6483], ["Zr", 0.0965, 0.4283, 0.6976], ["O", 0.9397, 0.6064, 0.6387], ["Zr", 0.0674, 0.2916, 0.5318], ["La", 0.1431, 0.995, 0.6216], ["O", 0.9198, 0.2188, 0.809], ["La", 0.2359, 0.5448, 0.513], ["O", 0.1379, 0.163, 0.5731], ["O", 0.0827, 0.3308, 0.8405], ["O", 0.9276, 0.5974, 0.548], ["O", 0.8859, 0.3349, 0.888], ["La", 0.2299, 0.2956, 0.6174], ["O", 0.8313, 0.0185, 0.7085], ["O", 0.155, 0.704, 0.4831], ["O", 0.8911, 0.8632, 0.4753], ["O", 0.6226, 0.3462, 0.723], ["O", 0.3589, 0.9318, 0.8287], ["O", 0.7995, 0.2338, 0.7372], ["O", 0.1215, 0.9853, 0.7993], ["O", 0.0522, 0.4478, 0.9234], ["O", 0.6709, 0.1425, 0.8499], ["La", 0.4419, 0.1446, 0.8091], ["O", 0.4686, 0.7341, 0.9504], ["O", 0.1923, 0.929, 0.7158], ["O", 0.9928, 0.1832, 0.9435], ["O", 0.0072, 0.8732, 0.9621], ["La", 0.476, 0.0484, 0.9291], ["O", 0.9667, 0.0699, 0.6449], ["O", 0.6963, 0.782, 0.5127], ["Zr", 0.4237, 0.6439, 0.7354], ["Zr", 0.5496, 0.3498, 0.6054], ["O", 0.3544, 0.3981, 0.473], ["O", 0.3894, 0.7618, 0.7786], ["Zr", 0.0255, 0.5356, 0.5919], ["O", 0.558, 0.4123, 0.8922], ["O", 0.1913, 0.7025, 0.9602], ["Zr", 0.5911, 0.1513, 0.5288], ["Zr", 0.7728, 0.423, 0.74], ["O", 0.1644, 0.4112, 0.5634], ["O", 0.9613, 0.6555, 0.9281], ["Zr", 0.0774, 0.2857, 0.9029], ["La", 0.7174, 0.949, 0.8642], ["O", 0.184, 0.2224, 0.4915], ["Zr", 0.9358, 0.1938, 0.6965], ["O", 0.2931, 0.3864, 0.6867]]}, "definitions": "The barrier for holes is the channel's valence edge less the insulator's, and that for electrons is the insulator's conduction edge less the channel's. By our own rule, the glass's valence edge passes over one filled level for every 20 anions, which in oxides usually puts it 0.2 to 0.7 eV under the highest, and with nitrogen can put it further. Its conduction edge passes over up to as many empty levels that are spread over fewer than ten atoms.", "run_times": ["r²SCAN and HSE06 on the channel's crystal in our DFT code (8 atoms): 91 s on 16 vCPUs (AMD EPYC).", "melt, quench and vibrations of the glass with PET-MAD, 6 runs (98 atoms): 708 to 824 s each on 4 vCPUs (Intel Xeon).", "r²SCAN relaxation of the glass in our DFT code, 6 runs (98 atoms): 171 to 575 s each on 16 vCPUs (AMD EPYC, Intel Xeon).", "levels of the glass in our DFT code, once with HSE06 and twice with dielectric-dependent PBE0, 6 runs (98 atoms): 228 to 655 s each on 16 vCPUs (AMD EPYC, Intel Xeon).", "melt and quench of the insulator on the channel with PET-MAD, 10 runs (240 atoms): 626 to 1,362 s each on 16 vCPUs (AMD EPYC, Intel Xeon).", "r²SCAN relaxation of the stack in our DFT code, 10 runs (240 atoms): 309 to 673 s each on 16 vCPUs (AMD EPYC, Intel Xeon)."]}